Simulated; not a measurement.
{"series": "Co(EtCp)2* → Co(EtCp)* + (EtCp)* (EtCp is ethylcyclopentadienyl, C7H9) on CoSi₂(111)", "what_changes": "the layer that covers the face", "about": "These values are gathered from the members' own records, and the series may have further members that aren't given here. A pair of members is compared in the methods that have both. The methods disagree on it if two put it in opposite orders, each by more than any stated margin, and it's otherwise too close to tell if one is within that margin. Signs are counted likewise. A percentage is null where the mean size is within the margin. Agreement between methods doesn't show that they're right.", "quantities": [{"quantity": "the top above the free molecule, in eV", "methods_and_checks": ["Plane-wave PAW DFT. rev-vdW-DF2 made the structures and vibrations, from starts that learned potentials proposed, and r²SCAN+rVV10, optB88-vdW and RPBE are single points on those structures. optB88-vdW is close kin to rev-vdW-DF2, so their agreement shows little. RPBE has no dispersion, so it binds large fragments too weakly, to the slab and to each other. A star marks what is adsorbed. Energies are electronic, with no zero-point energy unless they say so. PET-MAD ran with D3 dispersion. A covered cell keeps its whole layer, and no barrier to getting through that is counted. Against 15 barriers of small molecules on Ru, Rh, Ir and NiAl, derived from measurements (three are those of functionals that match molecular beams, one of them RPBE), the mean absolute error was 0.41 eV (46% of the mean size) in rev-vdW-DF2, 0.50 (55%) in r²SCAN+rVV10, 0.35 (39%) in optB88-vdW and 0.16 (18%) in RPBE. On average rev-vdW-DF2 put the 7 from the gas 0.56 eV (77%) too low, the 5 splittings on the surface 0.29 eV (31%) too low and the 3 recombinations 0.28 eV (22%) too high. In rev-vdW-DF2, 29 differences between them of over 0.2 eV (0.87 on average) were 58% off, and 86% had the right sign. So rev-vdW-DF2 missed our pass mark (0.2 eV and 25%, with differences under 50% off and 85% right in sign). RPBE met it. Trends between faces are barely tested. No measured case had a halogen, a precursor or a large ligand, or was on Mo or a silicide. That check is of clean faces. Among spectators only two values were checked, water's binding among O on Ru and CO's barrier to burning among O on Rh (with 0.44 of a layer, against the measured 0.5), and the mean absolute error was 0.18 eV (20% of the mean size) in rev-vdW-DF2, 0.33 (37%) in r²SCAN+rVV10, 0.18 (21%) in optB88-vdW and 0.27 (30%) in RPBE. These are too few for a pass."], "members": [{"member": "none", "note": "The saddle's mode hardly changes the reacting Co–C distance, so it's mainly another motion, such as a turn, a slide or an approach to the slab.", "rev-vdW-DF2": 0.28, "r²SCAN+rVV10": 0.1, "optB88-vdW": 0.09, "RPBE": 1.66}, {"member": "N(CH3)2*, 4 in the cell, or 2.7 a nm²", "note": "Its own record lists doubts.", "rev-vdW-DF2": 1.13, "r²SCAN+rVV10": 0.98, "optB88-vdW": 0.77, "RPBE": 3.53}, {"member": "CH3*, 6 in the cell, or 4.0 a nm²", "note": "The saddle's mode hardly changes the reacting Co–C distance, so it's mainly another motion, such as a turn, a slide or an approach to the slab. Its own record lists doubts.", "rev-vdW-DF2": 0.97, "r²SCAN+rVV10": 0.94, "optB88-vdW": 0.77, "RPBE": 3.26}, {"member": "I*, 7 in the cell, or 4.7 a nm²", "note": "Its own record lists doubts.", "rev-vdW-DF2": 0.88, "r²SCAN+rVV10": 0.7, "optB88-vdW": 0.59, "RPBE": 2.91}, {"member": "Cl*, 8 in the cell, or 5.4 a nm²", "note": "The saddle's mode hardly changes the reacting Co–C distance, so it's mainly another motion, such as a turn, a slide or an approach to the slab. Its own record lists doubts.", "rev-vdW-DF2": -0.16, "r²SCAN+rVV10": -0.18, "optB88-vdW": -0.34, "RPBE": 2.1}, {"member": "H*, 12 in the cell, or 8.1 a nm²", "note": "The saddle's mode hardly changes the reacting Co–C distance, so it's mainly another motion, such as a turn, a slide or an approach to the slab. Its own record lists doubts. ", "rev-vdW-DF2": 0.1, "r²SCAN+rVV10": -0.07, "optB88-vdW": -0.15, "RPBE": 1.64}, {"member": "Si*, 24 in the cell, or 16.1 a nm²", "note": "The reactants are still whole on both sides of this saddle, so it only changes how they're bound. Its own record lists doubts.", "rev-vdW-DF2": 0.12, "r²SCAN+rVV10": -0.06, "optB88-vdW": -0.1, "RPBE": 1.5}], "agreement": {"margin": 0.05, "all methods but RPBE": {"on_each_member's_sign": {"agree": 5, "disagree": 2}, "on_each_pair's_order": {"agree": 19, "disagree": 0, "too_close_to_tell": 2}}, "all methods": {"on_each_member's_sign": {"agree": 4, "disagree": 3}, "on_each_pair's_order": {"agree": 15, "disagree": 3, "too_close_to_tell": 3}}, "r²SCAN+rVV10 against rev-vdW-DF2": {"on_each_member's_sign": {"agree": 5, "disagree": 2}, "on_each_pair's_order": {"agree": 19, "disagree": 0, "too_close_to_tell": 2}, "mean_difference": -0.13, "mean_absolute_difference_as_percent_of_the_mean_size": 25.0, "mean_absolute_difference_in_changes_between_members_as_percent_of_their_mean_size": 12.7}, "optB88-vdW against rev-vdW-DF2": {"on_each_member's_sign": {"agree": 5, "disagree": 2}, "on_each_pair's_order": {"agree": 19, "disagree": 0, "too_close_to_tell": 2}, "mean_difference": -0.241, "mean_absolute_difference_as_percent_of_the_mean_size": 46.4, "mean_absolute_difference_in_changes_between_members_as_percent_of_their_mean_size": 12.4}, "RPBE against rev-vdW-DF2": {"on_each_member's_sign": {"agree": 6, "disagree": 1}, "on_each_pair's_order": {"agree": 16, "disagree": 3, "too_close_to_tell": 2}, "mean_difference": 1.9, "mean_absolute_difference_as_percent_of_the_mean_size": 364.8, "mean_absolute_difference_in_changes_between_members_as_percent_of_their_mean_size": 87.9}}}]}